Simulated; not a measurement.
{"formula": "Cs3NaU3Se8", "space_group": "R-3m", "property": "electric field gradients and quadrupole couplings", "method": {"name": "r²SCAN+rVV10", "program": "dft", "known_error": "In our tests on 74 crystals, none a known magnet or with a U, 83 quadrupole couplings lay typically 10% from the measured ones, but small ones can be far off, and in four salts with nearly degenerate d orbitals Fe's Mössbauer splittings were mostly 1.6 to 3 times too large."}, "notes": ["The gradients are for atoms at rest. Vzz is the tensor's principal value of largest size. A coupling is the size of eQVzz/h, for the isotope's tabulated quadrupole moment Q (Stone, IAEA, INDC(NDS)-0833, 2021). A site's number counts its element's sites in the structure's order.", "Spin–orbit coupling is left out, which can move the gradients at and beside U. In our tests it moved some heavy elements' by next to nothing, and Bi's in Bi₂Se₃ by over half.", "The gradients are those of the magnetic state, whose order, uneven filling of the orbitals or slight distortion can give a site a gradient or an asymmetry that the structure's symmetry forbids. Where it makes a site's atoms differ, the largest is given. An NQR line leaves out the hyperfine field of that order, which would split it.", "The remaining notes are on the crystal's structure and ground state.", "A partly filled 5f shell has several states in r²SCAN, and a calculation can end in one that is up to 0.1 eV per atom above the lowest, with another gap and another ranking of the magnetic orders.", "The ground state's moments on uranium are the spins alone, without the orbital moments that spin–orbit coupling brings. The real moments on uranium, and their order, may be quite different, or they may vanish.", "r²SCAN puts the filled 5f levels of uranium too high and the empty ones too low, so the real gap may be much wider than r²SCAN's.", "r²SCAN+rVV10 can choose the wrong magnetic order, or give one to a crystal that really has none."], "caution": "The crystal's structure or ground state is in some doubt; see the notes after the results.", "structure": {"cell": {"a": 8.464, "c": 24.908}, "sites": [["Cs", "9d", 0.5, 0, 0.5], ["Na", "3a", 0, 0, 0], ["U", "9e", 0.5, 0, 0], ["Se", "6c", 0, 0, 0.2706], ["Se", "18h", 0.1558, 0.8442, 0.6051]], "relaxed_in": "r²SCAN+rVV10", "starting_structure": "a calculated one from the Alexandria database"}, "values": {"sites": {"Cs": {"Vzz_1e21_V_per_m2": -11.5, "asymmetry": 0.74, "isotope": "133Cs", "quadrupole_coupling_size_MHz": 0.953, "highest_NQR_line_MHz": 0.192}, "Na": {"Vzz_1e21_V_per_m2": 0.31, "asymmetry": 0.0, "Vzz_axis": "along c", "isotope": "23Na", "quadrupole_coupling_size_MHz": 0.775, "highest_NQR_line_MHz": 0.387}, "U": {"Vzz_1e21_V_per_m2": null}, "Se1": {"Vzz_1e21_V_per_m2": -1.51, "asymmetry": 0.0}, "Se2": {"Vzz_1e21_V_per_m2": -1.79, "asymmetry": 0.43}}}, "ground_state": {"method": "r²SCAN+rVV10", "program": "dft", "energy_above_hull_meV_per_atom": 17, "magnetic_order": "ferromagnetic", "kind_of_order_is_decided_in_this_method": false}, "notes_on_the_results": {"notes": ["In 10²¹ V/m², Vzz comes out as −7.18 (asymmetry 0.38) at U. That isn't given as a value, since the f shell may be partly filled, and this calculation can't be relied on for which of its orbitals are filled.", "The remaining notes are on the crystal's structure and ground state.", "The magnetic order is undecided, since the lowest states are too close to rank with confidence."]}, "run_times": {"this_property": ["r²SCAN+rVV10 single point with electric field gradients (15 atoms, 98 k-points, spin-polarised): 77 s on 16 vCPUs (Intel Xeon)."]}}